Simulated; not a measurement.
{"formula": "Cs4CuAgP2", "space_group": "C2/m", "property": "orbital make-up of the electronic states", "method": {"name": "r²SCAN+rVV10, with Löwdin's projections of the states", "program": "our DFT code", "known_error": "In our tests on 61 crystals, our DFT code and VASP agreed within 0.05 eV on a centre and 1 point on a share nine times in ten, but another choice of orbitals often changes a share by 10 to 60% of itself, and typically moves a centre by 0.1 eV, or by 0.3 for an early metal's d and 0.7 for a metal's p."}, "notes": ["Our DFT code projects the states on free atoms' orbitals, made orthogonal by Löwdin's method, and our own script averages over energy, so counts and shares are approximate.", "A shell's centre is the mean energy of the middle 80% of its filled states, over all its element's atoms, and its marks are the means around their 10% and 90% points. Its count includes its share of the bonds, so a formally empty shell has one too.", "Energies are from the valence-band top, and states are counted down to −12 eV, or −17 for Cs 5p and P 3p. A shell may have gaps between its marks, so its centre is a mean and needn't be a level. Weight in a distant band can pull a mark far out, and the centre too.", "The shares of the highest filled and the lowest empty state are means over any states that are degenerate with them. Those within 0.3 eV can differ, since a flatter band nearby can outweigh that state.", "The empty d shell of Cs isn't projected on, so the other atoms' shares take in part of that weight.", "These states are calculated without spin–orbit coupling, which would split Cs 5p."], "caution": "Some of these results are doubtful; see the notes after them.", "structure": {"cell": {"a": 7.687, "b": 10.932, "c": 6.252, "beta": 91.08}, "sites": [["Cs", "8j", 0.1474, 0.3304, 0.2505], ["Cu", "2a", 0, 0, 0], ["Ag", "2c", 0, 0, 0.5], ["P", "4i", 0.2244, 0, 0.2304]], "relaxed_in": "r²SCAN+rVV10", "starting_structure": "a calculated one from the Open Quantum Materials Database"}, "values": {"filled_shells": {"Cs 5p": {"electrons_per_atom": 5.9, "centre_eV": -10.03, "lower_mark_eV": -10.8, "upper_mark_eV": -9.3}, "Cu 3d": {"electrons_per_atom": 9.8, "centre_eV": -2.17, "lower_mark_eV": -2.9, "upper_mark_eV": -1.3}, "Ag 4d": {"electrons_per_atom": 9.8, "centre_eV": -4.45, "lower_mark_eV": -4.8, "upper_mark_eV": -3.7}, "P 3p": {"electrons_per_atom": 4.6, "centre_eV": -1.49, "lower_mark_eV": -3.8, "upper_mark_eV": -0.3}}, "shares_within_0.3_eV_of_the_valence_band_top_percent": {"P 3p": 67, "Cu 3d": 15, "Ag 4d": 3, "the rest": 15}, "shares_within_0.3_eV_of_the_conduction_band_bottom_percent": {"P 3p": 5, "the rest": 94}, "shares_of_the_highest_filled_state_percent": {"P 3p": 71, "Cu 3d": 14, "Ag 4d": 4, "the rest": 12}, "shares_of_the_lowest_empty_state_percent": {"P 3p": 5, "the rest": 95}}, "ground_state": {"method": "r²SCAN+rVV10", "program": "our DFT code", "energy_above_hull_meV_per_atom": 2, "magnetic_order": "none"}, "notes_on_the_results": {"notes": ["The highest energy at which Cs 5p holds most of the states is −9.25 eV, with no empty range between that and the next filled states.", "The rest of the states lies in shells that aren't named, such as most elements' outer s, or in no orbital, as between the atoms. At the conduction-band bottom it is so large that the named shells are a poor description. Most metals' empty p shells aren't projected on, so their neighbours' counts and shares take in part of that weight.", "The remaining notes are on the crystal's structure and ground state.", "At its size, the gap in r²SCAN+rVV10 is typically 20 to 40% too narrow, by our tests, and can be under half the real one."]}, "run_times": {"this_property": ["Our DFT code, r²SCAN+rVV10 single point with density of states (8 atoms, 4×4×4 k-mesh, 9×9×9 k-mesh for the density of states): 20 s on 16 vCPUs (AMD EPYC)."]}}